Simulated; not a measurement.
{"formula": "BeGeN2", "space_group": "Pna2_1", "property": "doping limits", "method": {"name": "r²SCAN supercells of the charged native defects, at one k-point, corrected for their size, and set against HSE06's band edges", "program": "VASP 6.6.1, with our DFT code for the band edges and the permittivity, and pydefect 0.10.1 for the correction", "known_error": "Where two crystals' limits differed by 0.75 eV or more, the one with the lower value had reached the higher measured carrier density in 26 of 26 p-type pairs, mostly against three oxides, and 36 of 47 n-type ones, and in wide gaps the limits can be too hopeful by 0.7 eV or more."}, "notes": ["The limits are from vacancies of Be, Ge and N; interstitial Be, Ge and N; the antisites N on Be, N on Ge, Be on N, Ge on N, Ge on Be and Be on Ge. Net charges are in brackets, with any spin. With its electrons paired, each is taken at its usual charges, or, if it has none, at growing charges of both signs, up to one that is too great for it, and beyond 4 only as far as its ions' full charges lead. Unpaired electrons are tried where one of those states has a level for them. A listed state needn't be the defect's stable one anywhere in the gap, and at a high charge may include carriers that the host traps beside it. The supercell has 128 atoms, and its images lie 11.3 Å apart. There, at one mean-value k-point, away from Γ, VASP relaxed 135 defect structures with PBEsol, and then, with r²SCAN, each defect's best at each charge that it held. A relaxation stops, often at its first step in the second functional, once it is predicted to gain under 4 meV more in the first or 8 meV in the second, and that gain is counted. One that runs out of steps may have up to 50 meV left. The size correction (after Kumagai and Oba) uses a static permittivity of 8.6 to 9.8 by axis.", "A limit is the Fermi level at which the first of these native defects costs nothing, and says nothing of whether a dopant dissolves or is shallow.", "The remaining notes are on the crystal's structure and ground state.", "The gap in r²SCAN is typically 20 to 30% too narrow, by our tests."], "values": {"host_band_gap_eV": 5.03, "p_type_limit_above_valence_band_eV": 1.05, "n_type_limit_below_conduction_band_eV": 1.92, "growth_for_these_limits": "the one that needs the least gas"}, "structure": {"cell": {"a": 5.144, "b": 5.906, "c": 4.838}, "sites": [["Be", "4a", 0.0803, 0.1251, 0], ["Ge", "4a", 0.09, 0.6246, -0.0002], ["N", "4a", 0.0739, 0.1171, 0.366], ["N", "4a", 0.0892, 0.6326, 0.3856]], "relaxed_in": "r²SCAN", "starting_structure": "a calculated one from the Materials Project"}, "ground_state": {"method": "r²SCAN", "program": "our DFT code", "energy_above_hull_meV_per_atom": 0, "magnetic_order": "none"}, "notes_on_the_results": {"notes": ["Aligned by the mean electrostatic potential, HSE06's valence-band top lies 0.60 eV below r²SCAN's, and its conduction-band bottom 0.24 eV above r²SCAN's, whose gap is 4.18 eV with the supercell's settings. The chemical potentials are bounded by the crystal's competing phases, calculated in our DFT code with r²SCAN at 0 K, and by N₂ at 1000 K and 1 bar, with free energies from CODATA and the NIST-JANAF tables. Any lower form of its own formula is ignored.", "p-type limit: 1.05 eV, counted from the valence-band top into the gap. With the Fermi level there, Ge on Be (2+) costs nothing. This is with chemical potentials, counted from the elements at 0 K, of −1.52 eV for Be, 0.00 eV for Ge and −0.77 eV for N, in equilibrium with elemental Ge and solid Be₃N₂ from the Materials Project. By these energies the crystal can't form from N₂ at 1000 K and 1 bar (−1.03 eV for N), so the growth that needs the least of that gas is taken, whether or not it is the best. For p-type doping it is usually the worst.", "In that growth, with the Fermi level at the valence-band top, the formation energies, in the order in which the donors would pin it, are −2.10 eV for Ge on Be (2+), −0.27 eV for the N vacancy (+), −0.30 eV for interstitial Be (2+), 1.36 eV for Ge on N (5+), 0.96 eV for Be on N (3+), 1.94 eV for Ge on N (4+, spin 1/2), 3.10 eV for interstitial Ge (4+), 2.36 eV for Ge on N (3+), 3.83 eV for interstitial Ge (3+, spin 1/2), 2.58 eV for Be on N (2+, spin 1/2), 3.88 eV for interstitial N (3+), 4.94 eV for N on Be (3+), 1.75 eV for Ge on Be (+, spin 1/2), 3.55 eV for Ge on N (2+, spin 1/2), 3.92 eV for interstitial N (2+, spin 1/2), 5.08 eV for N on Be (2+, spin 1/2), 5.46 eV for interstitial Ge (2+), 3.06 eV for interstitial Be (+, spin 1/2), 4.38 eV for Be on N (+), 4.77 eV for Ge on N (+), 4.99 eV for interstitial N (+), 5.65 eV for N on Ge (+), 6.42 eV for N on Be (+) and 8.51 eV for interstitial Ge (+, spin 1/2). Ge on Be (2+) has 4 N at 1.84 Å, where Be had 4 N at 1.76 to 1.79 Å.", "n-type limit: 1.92 eV, counted from the conduction-band bottom into the gap. With the Fermi level there, Be on Ge (2−) costs nothing. This is in the same growth.", "In that growth, with the Fermi level at the conduction-band bottom, the formation energies, in the order in which the acceptors would pin it, are −3.84 eV for Be on Ge (2−), −0.94 eV for the Be vacancy (2−), −1.83 eV for the Ge vacancy (4−), −0.39 eV for the Ge vacancy (3−, spin 1/2), 1.79 eV for N on Ge (5−), 0.44 eV for Be on Ge (−, spin 1/2), 2.10 eV for N on Ge (4−, spin 1/2), 1.99 eV for the N vacancy (3−), 1.81 eV for the N vacancy (2−, spin 1/2), 5.07 eV for N on Be (5−), 3.23 eV for N on Ge (3−), 3.36 eV for interstitial N (3−), 4.54 eV for N on Be (4−, spin 1/2), 4.28 eV for N on Be (3−), 1.50 eV for the N vacancy (−), 4.95 eV for Be on N (3−), 5.60 eV for Ge on N (3−), 3.82 eV for N on Ge (2−, spin 1/2), 4.33 eV for interstitial N (2−, spin 1/2), 2.25 eV for the Be vacancy (−, spin 1/2), 5.00 eV for Be on N (2−, spin 1/2), 5.10 eV for N on Be (2−, spin 1/2), 3.82 eV for interstitial N (−), 4.81 eV for Ge on N (−), 5.44 eV for N on Ge (−), 6.16 eV for Be on N (−) and 6.59 eV for N on Be (−). Where a defect costs more at a greater charge, by these energies it never takes that charge with the Fermi level in the gap. Be on Ge (2−) has 4 N at 1.76 to 1.81 Å, where Ge had 4 N at 1.86 Å.", "HSE06 often falls short in a gap this wide. DD-RSH-CAM, a hybrid whose exact exchange follows the crystal's screening in r²SCAN, puts the band edges 5.7 eV apart, by our DFT code and without spin–orbit coupling. With its edges in place of HSE06's, the same defects would give a p-type limit of 1.45 eV and an n-type limit of 2.16 eV. In our tests on four oxides and nitrides, published n-type limits lay within about 0.2 eV of DD-RSH-CAM's, and three p-type ones between the two hybrids'.", "The N vacancy (3+), the N vacancy (2+), N on Ge (3+), N on Ge (2+), Be on N (5+), Be on N (4+), Ge on N (7+) and Ge on N (6+) are left out, since each doesn't hold that charge here, and takes electrons from the valence band or from distant atoms. N on Ge (7−), N on Ge (6−) and Ge on N (2−) are left out, since each doesn't hold that charge here, and gives electrons to the conduction band or to distant atoms. Whether a defect holds a charge was tested only in PBEsol or r²SCAN, so a state that is left out might be held with the Fermi level between r²SCAN's band edge and HSE06's. A hole or an electron in a wide orbital that is made of a band's own states is taken to move with that band's edge from r²SCAN to HSE06. The formation energies above include that change, which is 0.60 eV for Be on Ge (−, spin 1/2)."]}, "run_times": {"this_property": ["Our DFT code, r²SCAN single point (16 atoms, 72 k-points): 6 s on 4 vCPUs (AMD EPYC).", "Our DFT code, HSE06 single point (16 atoms, 36 k-points): 20 s on 16 vCPUs (AMD EPYC).", "Our DFT code, r²SCAN single point with band energies (16 atoms, 128 k-points, bands at 4 k-points): 9 s on 4 vCPUs (AMD EPYC).", "Our DFT code, r²SCAN DFPT Γ-point phonons, permittivity and Born charges with their ground state (16 atoms, 72 k-points, further k-points of its own for the field's response): 29 s on 16 vCPUs (AMD EPYC).", "pydefect, finite-size charge corrections, 186 runs: 2 to 4 s each on 4 vCPUs (AMD EPYC), summing to 8.5 min.", "Our DFT code, r²SCAN DFPT permittivity and Born charges with their ground state (16 atoms, 72 k-points, further k-points of its own for the field's response): 12 s on 16 vCPUs (AMD EPYC).", "Our DFT code, RPA@r²SCAN dielectric matrix at one q-point with its ground state (16 atoms, 4 k-points, 1,319 empty bands, 150 eV screening cutoff): 30 s on 16 vCPUs (AMD EPYC).", "Our DFT code, DD-RSH-CAM single point (16 atoms, 36 k-points): 27 s on 16 vCPUs (AMD EPYC).", "Its runs, timed or not, include those on the perfect crystal, and any on an element, but not those behind its hull of competing phases."]}}